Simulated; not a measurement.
{"material": "amorphous Si₆₄Mg₁₄Zn₁₄Al₈ oxide", "family": "silicate glasses and oxynitrides", "design": {"base": "Si", "second": "Al", "second_percent": 8, "third": "Zn", "third_percent": 14, "fourth": "Mg", "fourth_percent": 14, "nitrogen": 0}, "nominal_atomic_percent": {"Al": 2.99, "Mg": 5.22, "O": 62.69, "Si": 23.88, "Zn": 5.22}, "method": "One cell of this glass, which learned potentials quenched from the melt and DFT then relaxed. One cell's values scatter about the glass's. Springs kept the hot anions from pairing. So fast a quench leaves more disorder than a real glass has, and the composition may really crystallise or unmix. VASP then calculated the cells in r²SCAN+rVV10 at one k-point, without spin. A cell counts as relaxed if no force is over 0.15 eV/Å. A learned potential proposes how the ions follow a strain or a field, and directions in which it slides are pinned. That can leave one cell's modulus a fifth too high. The moduli are Voigt's averages, an upper bound. Neighbours are counted within 1.32 times the cation's usual distance to its three nearest anions, and their means are over the cations. The mean bond length averages each kind of bond's median. The formation energy is from the elements' crystals and molecules, whose runs had their own cutoff and k-meshes, with no correction. The electrons' responses are plain r²SCAN's. The spectrum is of independent electrons on a finer mesh, with the empty bands raised by HSE06's shift. Tauc's line is fitted where α is 30,000 to 200,000 per cm, and no gap is given where it ends well below the cells' lowest transitions. The index is at 633 nm, from ε∞ in a finite field, with that spectrum's dispersion.", "check_against_measurements": {"summary": "Against measurements on dense films and bulk glasses of oxides and oxynitrides, this method's mean error, and its root-mean-square error in a change, were: density 1% low and 5% (45 cases); Young's modulus 18% low and 21% (29 cases); index 1% high and 3% (34 cases); dielectric constant κ 3% low and 37% (76 cases); Tauc gap 13% low and 23% (31 cases, and 1 with no value). Over amorphous materials of all sorts, they were 1% high and 2% for 50 bond lengths, and 1% high and 13% for 53 coordination numbers. No formation energy or thermal conductivity was compared.", "properties": {"density": {"bar": "met", "least_change_taken_as_resolved": "12%"}, "Young's modulus": {"bar": "missed, with an error in a change of 21% (23% among films), against a bar of 11% and 64% for predicting no change", "least_change_taken_as_resolved": "26%"}, "refractive index": {"bar": "missed, with an error in a change of 4.1% among films, against a bar of 3.5% and 19% for predicting no change", "least_change_taken_as_resolved": "7%"}, "dielectric constant κ": {"bar": "missed, with an error in a change of 37% (45% among films), against a bar of 15% and 90% for predicting no change", "least_change_taken_as_resolved": "45%"}, "Tauc gap": {"bar": "missed, with an error in a change of 23%, against a bar of 9% and 39% for predicting no change", "least_change_taken_as_resolved": "26%"}, "mean bond length": {"bar": "missed, with an error in a change of 2.7% among films, against a bar of 2% and 22% for predicting no change", "least_change_taken_as_resolved": "4%"}, "mean coordination number": {"bar": "missed, with an error in a change of 13% (15% among films), against a bar of 10% and 69% for predicting no change", "least_change_taken_as_resolved": "17%"}}}, "atoms_in_the_cell": {"Al": 2, "Mg": 5, "O": 62, "Si": 24, "Zn": 6}, "density_g_per_cm3": 2.847, "youngs_modulus_gpa": 80.728, "mean_coordination": 4.0, "mean_bond_length_angstrom": 1.74, "formation_energy_ev_per_atom": -2.811, "static_dielectric_constant": 5.927, "refractive_index": 1.57, "tauc_gap_ev": 5.123, "bulk_modulus_gpa": 65.277, "shear_modulus_gpa": 31.196, "electronic_dielectric_constant": 2.432, "hse06_gap_between_levels_at_gamma_ev": 5.327, "failures": [], "structure_from_the_learned_potential": {"cubic_cell_side_angstrom": 10.951, "positions_angstrom": {"Al": [[8.818, 6.576, 8.92], [1.364, 4.267, 2.093]], "Mg": [[7.147, 4.238, 7.536], [9.496, 3.094, 2.083], [7.831, 7.999, 0.725], [5.784, 6.295, 9.577], [2.566, 9.268, 8.657]], "O": [[3.036, 2.895, 6.085], [8.411, 4.137, 6.04], [0.468, 7.372, 3.264], [0.963, 9.421, 6.061], [4.429, 6.812, 8.375], [0.442, 4.533, 7.233], [9.815, 10.699, 10.119], [9.288, 1.636, 3.706], [0.903, 6.514, 10.892], [10.88, 2.56, 5.651], [7.153, 1.262, 10.403], [10.003, 6.756, 7.678], [0.778, 2.658, 2.425], [9.845, 9.553, 7.745], [9.48, 5.521, 10.16], [0.854, 6.617, 5.721], [7.676, 7.971, 3.38], [2.877, 8.488, 4.32], [5.409, 3.75, 7.032], [3.436, 2.433, 10.135], [10.719, 4.738, 1.445], [2.942, 8.201, 10.247], [7.05, 5.817, 4.636], [8.881, 8.192, 9.781], [3.054, 6.773, 2.274], [0.972, 1.448, 9.991], [2.79, 0.38, 8.417], [2.999, 10.87, 10.887], [3.294, 8.837, 6.915], [1.323, 4.9, 3.802], [9.719, 7.217, 1.257], [5.089, 4.552, 10.55], [2.914, 4.814, 9.297], [4.564, 4.34, 4.497], [5.678, 4.467, 2.104], [7.545, 3.732, 0.281], [3.921, 9.357, 2.037], [7.614, 1.137, 1.954], [3.3, 5.336, 6.611], [3.08, 10.909, 5.295], [9.574, 2.196, 0.083], [2.76, 4.226, 1.028], [6.732, 6.329, 0.392], [5.15, 7.377, 3.471], [0.946, 8.787, 1.164], [9.748, 9.352, 2.695], [7.786, 10.462, 4.085], [2.747, 0.796, 2.293], [0.213, 0.468, 1.329], [9.909, 0.224, 5.854], [8.211, 3.993, 3.272], [0.695, 0.583, 3.934], [1.703, 6.736, 8.102], [5.191, 0.575, 1.184], [9.459, 8.711, 5.238], [0.605, 8.857, 9.549], [9.771, 5.71, 4.385], [6.595, 1.81, 4.358], [7.117, 9.753, 0.677], [6.328, 8.11, 5.732], [7.279, 5.967, 8.454], [8.393, 3.02, 8.69]], "Si": [[10.414, 5.935, 0.399], [6.768, 0.335, 0.78], [3.752, 10.828, 1.39], [8.127, 2.556, 10.219], [4.21, 4.051, 6.063], [10.637, 0.934, 10.834], [8.403, 4.88, 4.599], [10.333, 9.66, 6.228], [3.509, 4.002, 10.555], [2.573, 1.097, 9.851], [6.353, 4.772, 0.697], [10.735, 8.224, 2.114], [3.693, 8.056, 2.988], [1.475, 8.031, 10.75], [6.516, 7.326, 4.366], [2.557, 9.448, 5.589], [10.463, 1.284, 4.793], [1.181, 1.094, 2.483], [0.443, 6.158, 7.23], [0.354, 6.152, 4.282], [7.722, 1.041, 3.581], [9.983, 9.296, 9.31], [8.662, 9.148, 3.897], [3.104, 5.915, 8.129]], "Zn": [[4.91, 7.854, 6.822], [4.148, 5.386, 2.913], [1.41, 3.79, 5.633], [6.184, 3.477, 3.682], [9.817, 3.393, 7.177], [3.099, 1.136, 6.687]]}}, "structure_relaxed_by_dft": {"cubic_cell_side_angstrom": 10.922, "positions_angstrom": {"Al": [[8.787, 6.549, 8.912], [1.359, 4.253, 2.099]], "Mg": [[7.122, 4.23, 7.52], [9.488, 3.084, 2.088], [7.811, 7.975, 0.757], [5.762, 6.307, 9.576], [2.57, 9.231, 8.616]], "O": [[3.017, 2.885, 6.072], [8.386, 4.135, 6.031], [0.471, 7.371, 3.262], [0.969, 9.398, 6.062], [4.424, 6.812, 8.351], [0.446, 4.522, 7.239], [9.791, 10.669, 10.096], [9.254, 1.62, 3.697], [0.916, 6.491, 10.868], [10.838, 2.561, 5.635], [7.137, 1.259, 10.358], [9.96, 6.743, 7.663], [0.767, 2.652, 2.446], [9.802, 9.509, 7.727], [9.466, 5.487, 10.13], [0.852, 6.611, 5.72], [7.665, 7.94, 3.332], [2.847, 8.442, 4.296], [5.387, 3.742, 7.018], [3.439, 2.419, 10.094], [10.688, 4.718, 1.453], [2.963, 8.179, 10.214], [7.024, 5.8, 4.608], [8.856, 8.157, 9.774], [3.042, 6.752, 2.23], [0.964, 1.464, 9.951], [2.775, 0.362, 8.384], [2.958, 10.84, 10.863], [3.311, 8.812, 6.88], [1.324, 4.895, 3.801], [9.704, 7.196, 1.254], [5.076, 4.546, 10.525], [2.903, 4.809, 9.275], [4.533, 4.335, 4.485], [5.659, 4.45, 2.106], [7.526, 3.72, 0.28], [3.902, 9.34, 2.031], [7.583, 1.132, 1.946], [3.285, 5.335, 6.596], [3.084, 10.875, 5.246], [9.555, 2.193, 0.092], [2.752, 4.196, 1.032], [6.723, 6.318, 0.409], [5.132, 7.358, 3.452], [0.965, 8.772, 1.16], [9.724, 9.35, 2.664], [7.749, 10.424, 4.07], [2.753, 0.815, 2.3], [0.23, 0.464, 1.328], [9.874, 0.217, 5.851], [8.198, 3.973, 3.263], [0.689, 0.562, 3.936], [1.695, 6.742, 8.092], [5.169, 0.582, 1.151], [9.448, 8.68, 5.201], [0.608, 8.825, 9.528], [9.744, 5.71, 4.379], [6.559, 1.796, 4.363], [7.096, 9.722, 0.667], [6.339, 8.112, 5.691], [7.246, 5.949, 8.446], [8.383, 3.017, 8.663]], "Si": [[10.397, 5.912, 0.4], [6.749, 0.335, 0.763], [3.736, 10.807, 1.383], [8.114, 2.552, 10.192], [4.184, 4.043, 6.052], [10.615, 0.933, 10.809], [8.382, 4.868, 4.587], [10.303, 9.624, 6.215], [3.5, 3.986, 10.525], [2.559, 1.092, 9.812], [6.34, 4.758, 0.703], [10.716, 8.215, 2.102], [3.675, 8.03, 2.966], [1.495, 8.006, 10.722], [6.504, 7.309, 4.331], [2.555, 9.415, 5.561], [10.425, 1.275, 4.788], [1.183, 1.09, 2.494], [0.436, 6.149, 7.226], [0.356, 6.151, 4.278], [7.686, 1.036, 3.573], [9.954, 9.26, 9.294], [8.641, 9.124, 3.868], [3.094, 5.917, 8.112]], "Zn": [[4.933, 7.837, 6.798], [4.124, 5.363, 2.901], [1.395, 3.788, 5.616], [6.15, 3.463, 3.688], [9.781, 3.381, 7.178], [3.112, 1.116, 6.655]]}}, "run_times": ["melt and quench on the learned potential PET-MAD-S 1.6 (with VASP's single points, to correct its pressure), 6 runs (99 to 102 atoms): 2,968 to 6,028 s each on 4 vCPUs (AMD EPYC, Intel Xeon).", "r²SCAN+rVV10 relaxation in VASP, 6 runs (99 to 102 atoms): 503 to 1,456 s each on 16 vCPUs (AMD EPYC, Intel Xeon).", "r²SCAN response to a field in VASP, 4 runs (99 to 102 atoms): 785 to 2,443 s each on 16 vCPUs (AMD EPYC, Intel Xeon).", "r²SCAN response to a field in VASP (again, by damped steps, as the Born charges had missed their sum rule), 2 runs (99 to 102 atoms): 1,070 to 2,670 s each on 16 vCPUs (AMD EPYC, Intel Xeon).", "r²SCAN+rVV10 force constants in VASP, 4 runs (99 to 102 atoms): 1,160 to 1,916 s each on 16 vCPUs (AMD EPYC, Intel Xeon).", "r²SCAN+rVV10 elastic constants in VASP, 6 runs (99 to 102 atoms): 1,415 to 2,642 s each on 16 vCPUs (AMD EPYC, Intel Xeon).", "HSE06 levels in VASP, 4 runs (99 to 102 atoms): 114 to 654 s each on 16 vCPUs (AMD EPYC, Intel Xeon).", "r²SCAN optical spectrum in VASP, 4 runs (99 to 102 atoms): 414 to 1,578 s each on 16 vCPUs (AMD EPYC, Intel Xeon)."]}